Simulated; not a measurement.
{"formula": "LiTiMoO4", "space_group": "Cmcm", "property": "magnetic ordering temperature, exchange couplings and magnons", "method": {"name": "r²SCAN linear response, with a classical Monte Carlo", "program": "Our DFT code and UppASD 6.0.2"}, "notes": ["The spins are turned slightly, with all the electrons free to relax, and the energy is mapped on E = −Σ J e·e over pairs of unit vectors, so a positive J favours parallel spins.", "The magnons are from linear spin-wave theory without anisotropy.", "The response leaves out the U with which the crystal was relaxed.", "The Curie–Weiss temperature is much rougher than an ordering temperature, and can have the wrong sign where couplings compete.", "A coupling's neighbours are the number of such pairs that an atom of its first site has, on average.", "With the same couplings, quantum spins S would have mean-field and Curie–Weiss temperatures (S + 1)/S times as large as these classical ones.", "The remaining notes are on the crystal's structure and ground state.", "In r²SCAN+U, our DFT code puts Mo₂O₃, of which our lists have no measured sample, 0.2 eV per Mo below a mixture of Mo and MoO₂, with the metal at its fitted energy. VASP, whose U acts on other orbitals, puts it 0.1 eV above. So the energy of a reaction in which trivalent Mo changes its valence is unsure by a few tenths of an eV per Mo, which can bear on the energy above the hull.", "The gap in r²SCAN+U may be too narrow, but a U on Mo or W can also open a gap in a crystal that is really a metal.", "r²SCAN+U can choose the wrong magnetic order, or give one to a crystal that really has none."], "caution": "Some of these results are doubtful; see the notes after them.", "values": {"neel_temperature_K": 106, "mean_field_temperature_K": 558, "curie_weiss_temperature_K": -481, "model_keeps_the_order": true, "magnon_bandwidth_meV": 113, "fastest_magnon_speed_km_per_s": 54, "slowest_magnon_speed_km_per_s": 3.1, "mean_spins_with_what_they_induce_μB": {"Mo": 2.79}, "chief_couplings": [{"pair": "Mo–Mo", "distance_Å": 3.12, "neighbours": 2, "spins": "opposed", "J_meV": -64.2}, {"pair": "Mo–Mo", "distance_Å": 5.33, "neighbours": 4, "spins": "opposed", "J_meV": -1.0}, {"pair": "Mo–Mo", "distance_Å": 6.23, "neighbours": 2, "spins": "parallel", "J_meV": 6.1}]}, "structure": {"cell": {"a": 5.828, "b": 8.914, "c": 6.231}, "sites": [["Li", "4c", 0, 0.3401, 0.25], ["Ti", "4c", 0, 0.6508, 0.25], ["Mo", "4a", 0, 0, 0], ["O", "8f", 0, 0.2358, 0.5155], ["O", "8g", 0.2444, 0.512, 0.25]], "relaxed_in": "r²SCAN+U (U = 1.4 eV on Ti and 2.7 eV on Mo)", "starting_structure": "a calculated one from the Alexandria database"}, "ground_state": {"method": "r²SCAN+U", "program": "our DFT code", "energy_above_hull_meV_per_atom": 46, "magnetic_order": "antiferromagnetic"}, "notes_on_the_results": {"notes": ["In this calculation it is an insulator.", "All of one atom's couplings add up to: Mo +144 meV. In such a sum each counts as positive where it favours this order. The model fades them out between 7 and 14 Å, and each sum is of the faded ones, though the chief couplings are given whole. In the model, parallel spins lie 134 meV per spin above this order, with the structure held.", "In the model this order is stable against every small turn, so no spiral, canting or other order lies lower.", "In one direction its order has next to no stiffness, since its layers or chains are hardly coupled or since couplings cancel, and a lone layer or chain of such spins never quite orders. So the Monte Carlo's figure is only an estimate: the temperature at which the order spreads across the finite sample that was simulated, or across one of its layers. Whether and where the real crystal orders would depend on its anisotropy and on quantum fluctuations, which are left out.", "The response is on a k-mesh of 64 points, with a smearing of 0.05 eV.", "Moments on 4d and 5d elements, here Mo, often shrink when they're turned far, which this model leaves out.", "The remaining notes are on the crystal's structure and ground state.", "A U works against bonds between atoms of Mo or W, and favours moments in their place. In this crystal, atoms of Mo or W have moments, and their polyhedra share edges or faces. Not all such neighbours really bond. But if these do, their moments, their couplings and the gap may be false, and a form with shorter bonds may be more stable. An oxide may also seem much more stable than it is: of 36 with such moments, the U lowered the energy above the hull in 28, and by over 100 meV per atom in 11."]}, "run_times": {"this_property": ["Our DFT code, r²SCAN single point (28 atoms, 75 k-points, spin-polarised, light settings): 15 s on 16 vCPUs (Intel Xeon).", "Our DFT code, r²SCAN single point with exchange couplings (28 atoms, 64 k-points, spin-polarised): 1.8 min on 16 vCPUs (Intel Xeon).", "UppASD, classical Heisenberg Monte Carlo temperature scan with the model's ground state and spin waves (4 spins and 276 couplings per cell, supercells of some thousands of spins): 91 s on 2 vCPUs (AMD EPYC).", "UppASD, classical Heisenberg Monte Carlo temperature scan with the model's ground state and spin waves, repeated with runs 16 times as long (4 spins and 276 couplings per cell, supercells of some thousands of spins): 7.6 min on 4 vCPUs (Intel Xeon).", "Together these used 66 vCPU-minutes."]}}